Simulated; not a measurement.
{"formula": "Mg5Pt4Ge", "space_group": "P4/mmm", "property": "optical response and colour of a metal", "method": {"name": "r²SCAN", "program": "dft", "known_error": "In our tests on 21 metals, its reflectance near 633 nm missed the measured one by 4 percentage points in the median, but by 19 to 28 in copper, TiN and AuAl₂, and in an earlier test by 38 in VN."}, "notes": ["The spectrum is that of independent particles, without local fields or spin–orbit coupling. The free electrons' damping isn't calculated, but taken as 0.1 eV. The transitions between bands are smeared by 0.1 eV, and their lifetimes, which would smooth peaks and dips, are left out.", "A reflectance is a flat surface's at normal incidence, and the colour is that of its mirror reflection in daylight. They and ε are means over polarisations. The film is free-standing and has that mean ε, and the sunlight is AM1.5G. The sphere is far smaller than the wavelength, and a value for a range is a mean over photon energy.", "The lowest plasmon is taken as the first energy at which ε₁ rises through zero with an ε₂ under 2, or under 5 if that zero is sharp. The strongest peak of energy loss can lie far higher. Over 8 eV ε₁ often grazes zero, so the plasmon can be many eV wide, and another zero could have counted. Its energy hasn't been tested against measurement."], "caution": "The crystal's structure or ground state is in some doubt; see the notes after the results.", "structure": {"cell": {"a": 3.211, "c": 15.554}, "sites": [["Mg", "1a", 0, 0, 0], ["Mg", "2g", 0, 0, 0.1942], ["Mg", "2g", 0, 0, 0.3877], ["Pt", "2h", 0.5, 0.5, 0.0969], ["Pt", "2h", 0.5, 0.5, 0.2934], ["Ge", "1d", 0.5, 0.5, 0.5]], "relaxed_in": "r²SCAN", "starting_structure": "a calculated one from the Alexandria database"}, "values": {"unscreened_plasma_energy_of_free_electrons_eV": 6.87, "least_unscreened_plasma_energy_over_polarisations_eV": 6.27, "polarisation_of_plasmon_and_onset": "across c", "lowest_plasmon_eV": 15.19, "interband_onset_eV": null, "reflectance_percent": {"450 nm": 70, "550 nm": 77, "633 nm": 78, "650 nm": 78}, "permittivity_at_633_nm": {"ε1": -19, "ε2": 15}, "interband_ε2": {"0.5 eV": 91, "0.75 eV": 45, "1 eV": 32, "1.25 eV": 26, "1.5 eV": 20, "2 eV": 14, "3 eV": 6.0, "5 eV": 5.1}, "plasmonic_quality_−ε1/ε2_at_633_nm": 1.3, "colour_CIELAB": {"L*": 90, "a*": -1, "b*": 5, "C*": 5}, "sunlight_absorbed_by_an_opaque_piece_percent": 21, "daylight_through_a_10_nm_film_percent": 27, "width_of_hyperbolic_range_eV": 0.0, "absorption_of_a_small_sphere_in_water_um2_per_um3": {"400 to 700 nm": 19, "700 to 1350 nm": 2.4}, "mean_interband_ε2_from_800_to_2500_nm": 36}, "ground_state": {"method": "r²SCAN", "program": "dft", "energy_above_hull_meV_per_atom": 77, "magnetic_order": "none"}, "notes_on_the_results": {"notes": ["The free electrons' plasma energy is 6.87 eV (7.2 across c and 6.3 along c). The plasmon is given for light polarised across c, where the crystal conducts best. That polarisation's ε₁ first rises through zero at 7.76 eV, but with an ε₂ of 2.7 that is too damped to count as a plasmon. With such a loss a zero counts only if its width is under a fifth of its energy, and this one's width is 7.07 eV. The lowest zero that is sharp, or has little loss, is the plasmon at 15.19 eV.", "Up to 8 eV, the mean ε₂ of the transitions between bands has a local peak of 6.6 at 3.7 eV. For light polarised across c, the ε₂ of the transitions between bands is already over 1 at 0.3 eV, the lowest energy that is looked at, so no onset is given. A clear window, in which it stays under 1 just above the plasmon, is looked for only where the plasmon lies under 5 eV.", "At 633 nm, depending on the polarisation, it reflects 79% across c and 75% along c, a contrast of 4 points.", "The absorption of a small sphere of it in water has no strong, clear peak between 0.5 and 5 eV, but rises to 95 μm² per μm³ by 5 eV. The sphere's plasmon needs ε₁ near −3.5 and a small ε₂.", "From 7.77 eV to 8 eV, the highest that is looked at, ε₁ is negative for one polarisation and positive for another. But to count as hyperbolic it has to be larger in size than ε₂ in both, and no such range is 0.05 eV wide. Within that stretch it comes nearest at 7.99 eV, where ε is 0.20 + 2.6i across c and −0.39 + 3.1i along c.", "The remaining notes are on the crystal's structure and ground state.", "Started from a learned potential's guess instead, DFT relaxes the crystal into another form, with space group P4/mmm and 16.12 Å³ per atom, which is 32 meV per atom lower, and which the energy above the hull doesn't count."]}, "run_times": {"this_property": ["r²SCAN single point with independent-particle optics (10 atoms, 392 k-points, 140 bands, k·p interpolation between the k-points): 1.7 min on 4 vCPUs (AMD EPYC)."]}}